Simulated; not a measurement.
{"formula": "YScPt2Ga2", "space_group": "P-3m1", "property": "optical response and colour of a metal", "method": {"name": "r²SCAN", "program": "dft", "known_error": "In our tests on 21 metals, its reflectance near 633 nm missed the measured one by 4 percentage points in the median, but by 19 to 28 in copper, TiN and AuAl₂, and in an earlier test by 38 in VN."}, "notes": ["The spectrum is that of independent particles, without local fields or spin–orbit coupling. The free electrons' damping isn't calculated, but taken as 0.1 eV. The transitions between bands are smeared by 0.1 eV, and their lifetimes, which would smooth peaks and dips, are left out.", "A reflectance is a flat surface's at normal incidence, and the colour is that of its mirror reflection in daylight. They and ε are means over polarisations. The film is free-standing and has that mean ε, and the sunlight is AM1.5G. The sphere is far smaller than the wavelength, and a value for a range is a mean over photon energy. The dip is the lowest clear local minimum from 390 to 750 nm, and its place is only rough.", "The lowest plasmon is taken as the first energy at which ε₁ rises through zero with an ε₂ under 2, or under 5 if that zero is sharp. The strongest peak of energy loss can lie far higher. Over 8 eV ε₁ often grazes zero, so the plasmon can be many eV wide, and another zero could have counted. Its energy hasn't been tested against measurement."], "values": {"unscreened_plasma_energy_of_free_electrons_eV": 5.04, "least_unscreened_plasma_energy_over_polarisations_eV": 4.83, "polarisation_of_plasmon_and_onset": "along c", "lowest_plasmon_eV": 12.41, "interband_onset_eV": null, "reflectance_percent": {"450 nm": 41, "550 nm": 39, "633 nm": 43, "650 nm": 45}, "permittivity_at_633_nm": {"ε1": -0.63, "ε2": 9.3}, "dip_in_reflectance": {"wavelength_nm": 480, "reflectance_percent": 38}, "interband_ε2": {"0.5 eV": 50, "0.75 eV": 25, "1 eV": 21, "1.25 eV": 16, "1.5 eV": 15, "2 eV": 8.9, "3 eV": 13, "5 eV": 8.5}, "plasmonic_quality_−ε1/ε2_at_633_nm": 0.07, "colour_CIELAB": {"L*": 69, "a*": 3, "b*": -1, "C*": 3}, "sunlight_absorbed_by_an_opaque_piece_percent": 44, "daylight_through_a_10_nm_film_percent": 40, "width_of_hyperbolic_range_eV": 0.0, "absorption_of_a_small_sphere_in_water_um2_per_um3": {"400 to 700 nm": 18, "700 to 1350 nm": 8.3}, "mean_interband_ε2_from_800_to_2500_nm": 22}, "structure": {"cell": {"a": 4.396, "c": 6.639}, "sites": [["Y", "1a", 0, 0, 0], ["Sc", "1b", 0, 0, 0.5], ["Pt", "2d", "1/3", "2/3", 0.2801], ["Ga", "2d", "1/3", "2/3", 0.7156]], "relaxed_in": "r²SCAN", "starting_structure": "a calculated one from the Alexandria database"}, "ground_state": {"method": "r²SCAN", "program": "dft", "energy_above_hull_meV_per_atom": 13, "magnetic_order": "none"}, "notes_on_the_results": {"notes": ["The free electrons' plasma energy is 5.04 eV (4.8 across c and 5.4 along c). The plasmon is given for light polarised along c, where the crystal conducts best. That polarisation's ε₁ first rises through zero at 1.83 eV, but with an ε₂ of 7.8 that is too damped to count as a plasmon. The lowest zero that is sharp, or has little loss, is the plasmon at 12.41 eV.", "Up to 8 eV, the mean ε₂ of the transitions between bands has local peaks of 14 at 2.9 eV and 9.9 at 4.6 eV. For light polarised along c, the ε₂ of the transitions between bands is already over 1 at 0.3 eV, the lowest energy that is looked at, so no onset is given. A clear window, in which it stays under 1 just above the plasmon, is looked for only where the plasmon lies under 5 eV.", "At 633 nm, by axis, ε is −2.5 + 10i across c and 3.1 + 7.8i along c. Depending on the polarisation, it reflects 48% across c and 32% along c, a contrast of 16 points.", "Between 0.5 and 5 eV, a small sphere of it in water absorbs with its most prominent peak at 1.92 eV, where its cross-section for each volume is 19 μm² per μm³ and ε is −3.0 + 10i for the polarisation that absorbs most. By 5 eV that cross-section has risen further, to 52. The sphere's plasmon needs ε₁ near −3.5 and a small ε₂.", "From 2.90 eV to 4.39 eV, ε₁ is negative for one polarisation and positive for another, and that is the widest of several such stretches. But to count as hyperbolic it has to be larger in size than ε₂ in both, and no such range is 0.05 eV wide. Within that stretch it comes nearest at 3.90 eV, where ε is 1.9 + 8.2i across c and −1.8 + 7.4i along c."]}, "run_times": {"this_property": ["r²SCAN single point with independent-particle optics (6 atoms, 700 k-points, 97 bands, k·p interpolation between the k-points): 59 s on 4 vCPUs (AMD EPYC)."]}}